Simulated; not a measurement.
{"formula": "C8H10N4Se2", "space_group": "C2/c", "property": "orbital make-up of the electronic states", "method": {"name": "r²SCAN+rVV10, with Löwdin's projections of the states", "program": "our DFT code", "known_error": "In our tests on 61 crystals, our DFT code and VASP agreed within 0.05 eV on a centre and 1 point on a share nine times in ten, but another choice of orbitals often changes a share by 10 to 60% of itself, and typically moves a centre by 0.1 eV, or by 0.3 for an early metal's d and 0.7 for a metal's p."}, "notes": ["Our DFT code projects the states on free atoms' orbitals, made orthogonal by Löwdin's method, and our own script averages over energy, so counts and shares are approximate.", "A shell's centre is the mean energy of the middle 80% of its filled states, over all its element's atoms, and its marks are the means around their 10% and 90% points. Its count includes its share of the bonds, so a formally empty shell has one too.", "What a shell has below the lowest energy that is counted, as in the 2s bands of N, O and F, is left out, so its count can be short.", "Energies are from the valence-band top, and states are counted down to −12 eV. A shell may have gaps between its marks, so its centre is a mean and needn't be a level. Weight in a distant band can pull a mark far out, and the centre too.", "The shares of the highest filled and the lowest empty state are means over any states that are degenerate with them. Those within 0.3 eV can differ, since a flatter band nearby can outweigh that state.", "The rest of the states lies in shells that aren't named, such as most elements' outer s, or in no orbital, as between the atoms.", "These states are calculated without spin–orbit coupling, which would split Se 4p.", "The remaining notes are on the crystal's structure and ground state.", "In a crystal of molecules, the gap in r²SCAN+rVV10 was typically 35 to 45% narrower than by G₀W₀ in our tests."], "structure": {"cell": {"a": 12.099, "b": 7.475, "c": 11.285, "beta": 98.14}, "sites": [["C", "8f", 0.0969, 0.2048, 0.0495], ["C", "8f", 0.1264, 0.3349, 0.85], ["C", "8f", 0.1433, 0.479, 0.5022], ["C", "8f", 0.1601, 0.3915, 0.3987], ["H", "8f", 0.0102, 0.1625, 0.026], ["H", "8f", 0.152, 0.091, 0.0425], ["H", "8f", 0.1438, 0.4368, 0.5938], ["H", "8f", 0.1089, 0.2575, 0.1404], ["H", "8f", 0.1791, 0.2518, 0.3877], ["N", "8f", 0.1224, 0.3469, 0.9702], ["N", "8f", 0.1489, 0.4924, 0.8045], ["Se", "8f", 0.1003, 0.1233, 0.7606]], "relaxed_in": "r²SCAN+rVV10", "starting_structure": "a measured one from the Crystallography Open Database"}, "values": {"filled_shells": {"C 2p": {"electrons_per_atom": 2.7, "centre_eV": -5.34, "lower_mark_eV": -9.3, "upper_mark_eV": -1.0}, "H 1s": {"electrons_per_atom": 0.6, "centre_eV": -6.11, "lower_mark_eV": -9.3, "upper_mark_eV": -3.8}, "N 2p": {"electrons_per_atom": 3.3, "centre_eV": -4.69, "lower_mark_eV": -9.9, "upper_mark_eV": -1.7}, "Se 4p": {"electrons_per_atom": 3.9, "centre_eV": -2.61, "lower_mark_eV": -5.9, "upper_mark_eV": -0.6}}, "shares_within_0.3_eV_of_the_valence_band_top_percent": {"C 2p": 48, "Se 4p": 43, "N 2p": 6, "H 1s": 1, "the rest": 1}, "shares_within_0.3_eV_of_the_conduction_band_bottom_percent": {"Se 4p": 64, "N 2p": 16, "C 2p": 12, "H 1s": 1, "the rest": 8}, "shares_of_the_highest_filled_state_percent": {"C 2p": 51, "Se 4p": 42, "N 2p": 6, "H 1s": 1, "the rest": 1}, "shares_of_the_lowest_empty_state_percent": {"Se 4p": 62, "N 2p": 17, "C 2p": 13, "H 1s": 1, "the rest": 7}}, "ground_state": {"method": "r²SCAN+rVV10", "program": "our DFT code", "energy_above_hull_meV_per_atom": 223, "magnetic_order": "none"}, "notes_on_the_results": {"notes": ["The remaining notes are on the crystal's structure and ground state.", "Its volume ends 6% smaller than in the measured structure from which it began. The calculation leaves out thermal and zero-point expansion."]}, "run_times": {"this_property": ["Our DFT code, r²SCAN+rVV10 single point with density of states (48 atoms, 48 k-points, 405-point k-mesh for the density of states): 61 s on 16 vCPUs (AMD EPYC)."]}}